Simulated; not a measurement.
{"formula": "C11H13N5", "space_group": "C2/c", "property": "relaxed structure and formation energy", "method": {"name": "r²SCAN+rVV10", "program": "dft", "known_error": "On molecular and organic crystals with hydrogen in our tests, none with a Hubbard U, it put 14 formation energies 0.1 eV per atom below their measured enthalpies, and made volumes 5% too small, on average. Its competing phases and elements may have used any of our builds. Put on one zero, their energies agreed within 0.13 meV per atom in nine of ten, but about one magnetic run in fifty ended in another state."}, "notes": ["A learned potential took the relaxation's first steps, and DFT finished it. No distortion of lower symmetry was looked for, except any that an order of spins or orbitals brings, so the crystal may be unstable against one.", "The hull is built from a list of measured and predicted phases of these elements, in the same method. Most of those were relaxed by a learned potential and then loosely by DFT, which in a few left the potential's cell as it was.", "The formation energy leaves out zero-point energy, which matters with so much hydrogen, and in our tests those of compounds rich in N–H bonds lay 0.06 to 0.19 eV per atom below their measured enthalpies.", "The cohesive energy is relative to free atoms, and not to free molecules.", "An organic compound can lie far above the hull and still keep, since its bonds change only over high barriers.", "The groups are judged by their atoms' distances, and leave out bonds to metals.", "A label such as C1 counts that element's sites, in the structure's order.", "The formation energy is relative to graphite, H₂ molecules and N₂ molecules.", "Our list of phases has no other structure of this formula, so none was compared.", "In a crystal of molecules, the gap in r²SCAN+rVV10 was typically 35 to 45% narrower than by G₀W₀ in our tests."], "values": {"formation_energy_eV_per_atom": -0.036, "energy_above_hull_meV_per_atom": 185, "cohesive_energy_eV_per_atom": 4.83, "band_gap_eV": 2.54, "gap_is_direct": true, "least_direct_gap_eV": 2.54, "density_g_per_cm3": 1.55, "volume_Å3_per_atom": 7.96, "magnetic_order": "none", "covalent_groups_of_non_metals_per_formula_unit": {"C11H13N5": 1}, "dimensions_of_bonding": 0, "is_polar": false, "nearest_neighbours_Å": {"H–N": 1.02, "C–H": 1.08, "C–N": 1.3}, "neighbours": {"C1 and C3": "1 H at 1.08 Å and 2 C at 1.38 to 1.39 Å (C–C–C 118 to 119°)", "C2": "1 N at 1.34 Å and 2 C at 1.39 and 1.47 Å", "C4": "2 N at 1.30 and 1.36 Å and 1 C at 1.47 Å", "C5 and C6": "2 H at 1.09 to 1.10 Å (107 to 108° apart), 1 N at 1.46 to 1.47 Å and 1 C at 1.55 Å (N–C–C 102 to 106°)", "H1, H3, H4, H5, H6 and H7": "1 C at 1.08 to 1.10 Å", "H2": "1 N at 1.02 Å, facing 1 N at 2.03 Å (N–H···N 149°)", "N1": "2 C at 1.34 Å (117° apart)", "N2": "1 H at 1.02 Å and 2 C at 1.36 and 1.46 Å (C–N–C 107°)", "N3": "2 C at 1.30 and 1.47 Å (106° apart)"}, "lowest_mixture_of_other_formulas": [{"formula": "NH3", "space_group": "P2_13", "share_of_atoms": 0.552, "formation_energy_eV_per_atom": -0.365, "structure_is_from": "the Materials Project"}, {"formula": "C", "share_of_atoms": 0.362}, {"formula": "C3H6N6", "space_group": "P2_1/c", "share_of_atoms": 0.086, "formation_energy_eV_per_atom": -0.23}], "energy_above_that_mixture_meV_per_atom": 185}, "structure": {"cell": {"a": 7.434, "b": 6.608, "c": 19.002, "beta": 98.48}, "sites": [["C", "4e", 0, 0.0375, 0.25], ["C", "8f", 0.0728, 0.2807, 0.7011], ["C", "8f", 0.0826, 0.07, 0.701], ["C", "8f", 0.1424, 0.3952, 0.6442], ["C", "8f", 0.1632, 0.3468, 0.0664], ["C", "8f", 0.2096, 0.0249, 0.4451], ["H", "4e", 0, 0.2016, 0.25], ["H", "8f", 0.0275, 0.354, 0.3601], ["H", "8f", 0.0494, 0.331, 0.0229], ["H", "8f", 0.0666, 0.02, 0.9317], ["H", "8f", 0.1514, -0.0058, 0.6622], ["H", "8f", 0.2348, 0.2019, 0.0726], ["H", "8f", 0.2278, 0.0803, 0.4999], ["N", "4e", 0, 0.6136, 0.25], ["N", "8f", 0.098, 0.4061, 0.1324], ["N", "8f", 0.2492, 0.3149, 0.6038]], "relaxed_in": "r²SCAN+rVV10", "before_relaxation": {"source": "a measured one from the Crystallography Open Database", "space_group": "C2/c", "cell": {"a": 7.576, "b": 6.695, "c": 19.377, "beta": 96.53}, "sites": [["C", "4e", 0, 0.0333, 0.25], ["C", "8f", 0.073, 0.2801, 0.7014], ["C", "8f", 0.0811, 0.0726, 0.7009], ["C", "8f", 0.1438, 0.3944, 0.6449], ["C", "8f", 0.1625, 0.3504, 0.068], ["C", "8f", 0.21, 0.0232, 0.4435], ["H", "4e", 0, 0.1752, 0.25], ["H", "8f", 0.012, 0.368, 0.3584], ["H", "8f", 0.0637, 0.3425, 0.0301], ["H", "8f", 0.0849, 0.0207, 0.9334], ["H", "8f", 0.1413, 0.0046, 0.6675], ["H", "8f", 0.2256, 0.2207, 0.0722], ["H", "8f", 0.2298, 0.0708, 0.4921], ["N", "4e", 0, 0.614, 0.25], ["N", "8f", 0.099, 0.4086, 0.1339], ["N", "8f", 0.2498, 0.3168, 0.605]]}}, "measured": ["Measured at 150 K: a = 7.576 Å, b = 6.695 Å, c = 19.377 Å and β = 96.53° (Journal of Organic Chemistry, 2013; COD 4028159). The relaxed volume is 5.5% smaller. In the measured cell, the relaxed fractional coordinates put every atom but H within 0.04 Å of its measured place, and every H within 0.19 Å. A measured place of H is often rough, above all where it was found with X-rays, which hardly see H and put it too near the atom that it is bonded to."], "notes_on_the_results": {"notes": ["Its volume ends 5% smaller than in the measured structure from which it began. The calculation leaves out thermal and zero-point expansion.", "The strongest bonds, judged by their lengths, form separate C₁₁H₁₃N₅ groups, and the shortest contact between those is H–N at 2.03 Å. Between atoms other than H it is N–N at 2.96 Å.", "No moments survive from a start with parallel spins.", "The band gap is direct, at the zone-boundary point k = (1, 0, 0). Here k is in the reciprocal axes of the conventional cell."]}, "run_times": {"relaxation_and_ground_state": ["The learned potential PET-MAD, first guess at the structure, which DFT may not use (58 atoms): 24 s on 4 vCPUs (AMD EPYC).", "r²SCAN+rVV10 single point (58 atoms, 24 k-points, spin-polarised): 5 s on 16 vCPUs (AMD EPYC).", "r²SCAN+rVV10 relaxation, 3 runs (58 atoms): from 8 s (24 k-points, 2 steps) to 40 s (24 k-points, 13 steps) on 16 vCPUs, summing to 66 s.", "r²SCAN+rVV10 single point with band energies, 2 runs (58 atoms, 24 k-points): 6 s (bands at 10 k-points) and 14 s (bands at 54 k-points) on 16 vCPUs (Intel Xeon).", "Together these used 26 vCPU-minutes."]}}